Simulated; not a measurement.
{"series": "Core levels after a step on several surfaces: a surface X displaces CO from Ru(dmbd)(CO)₃", "what_changes": "the surface", "about": "These values are gathered from the members' own records, and the series may have further members that aren't given here. A pair of members is compared in the methods that have both. The methods disagree on it if two put it in opposite orders, each by more than any stated margin, and it's otherwise too close to tell if one is within that margin. Signs are counted likewise. A percentage is null where the mean size is within the margin. Agreement between methods doesn't show that they're right.", "quantities": [{"quantity": "Ru 3d5/2 binding energy from the clean face's vacuum level, in eV", "methods_and_checks": ["Plane-wave PAW DFT in VASP 6.6.1, as the difference of total energies with and without a core hole, corrected on a surface for the hole's periodic images. Each functional takes the same structure, which r²SCAN+rVV10 in our DFT code relaxed, mostly from a learned potential's proposal. Each element's binding energies are tied to one measured line, so the functionals' agreement on their size shows little, and it's their changes between members that test them. The runs have a frozen core, and on our test molecules r²SCAN's 2p shifts of Al, Si, P and S were on average 6 to 7% larger than all-electron PySCF's, by up to 0.6 eV, and some metals' were off by as large a share or more. A small shift whose initial- and final-state parts nearly cancel can be off by a larger one. A member with unlike atoms of an element gives the sort that its note names. Unless the quantity names an element, that atom can be of another element from one member to the next, as the one that binds comes first. Outside metals each face has its own zero, its vacuum level, so a change of binding energy between faces includes that of their potentials, and spectra wouldn't show it as it stands. Members can differ in their site and coverage, and their own records have the known errors."], "members": [{"member": "hydroxylated monoclinic HfO₂(-111), with 2.3 terminal OH and 2.3 bridging OH per nm²", "note": "3d5/2 of Ru in C8H10O2Ru, bonded to 6 C, and to O of the surface; its sort is unchecked against measurements", "r²SCAN": 286.32, "HSE06": 286.23, "PBEsol": 286.09}, {"member": "hydroxylated α-Al₂O₃(0001), with 15.3 bridging OH per nm²", "note": "3d5/2 of Ru in C8H10O2Ru, bonded to 6 C, and to O of the surface; its sort is unchecked against measurements", "r²SCAN": 285.82, "HSE06": 285.72, "PBEsol": 285.63}, {"member": "β-Si₃N₄(0001) with 6.0 NH₂ and 6.0 NH per nm²", "note": "3d5/2 of Ru in C8H10O2Ru, bonded to 6 C, and to N of the surface; its sort is unchecked against measurements", "r²SCAN": 285.0, "HSE06": 284.9, "PBEsol": 284.81}], "agreement": {"margin": 0.1, "all methods": {"on_each_member's_sign": {"agree": 3, "disagree": 0}, "on_each_pair's_order": {"agree": 3, "disagree": 0}}, "HSE06 against r²SCAN": {"on_each_member's_sign": {"agree": 3, "disagree": 0}, "on_each_pair's_order": {"agree": 3, "disagree": 0}, "mean_difference": -0.0967, "mean_absolute_difference_as_percent_of_the_mean_size": 0.0, "mean_absolute_difference_in_changes_between_members_as_percent_of_their_mean_size": 0.8}, "PBEsol against r²SCAN": {"on_each_member's_sign": {"agree": 3, "disagree": 0}, "on_each_pair's_order": {"agree": 3, "disagree": 0}, "mean_difference": -0.203, "mean_absolute_difference_as_percent_of_the_mean_size": 0.1, "mean_absolute_difference_in_changes_between_members_as_percent_of_their_mean_size": 3.0}}}, {"quantity": "O 1s binding energy from the clean face's vacuum level, in eV", "methods_and_checks": ["Plane-wave PAW DFT in VASP 6.6.1, as the difference of total energies with and without a core hole, corrected on a surface for the hole's periodic images. Each functional takes the same structure, which r²SCAN+rVV10 in our DFT code relaxed, mostly from a learned potential's proposal. Each element's binding energies are tied to one measured line, so the functionals' agreement on their size shows little, and it's their changes between members that test them. The runs have a frozen core, and on our test molecules r²SCAN's 2p shifts of Al, Si, P and S were on average 6 to 7% larger than all-electron PySCF's, by up to 0.6 eV, and some metals' were off by as large a share or more. A small shift whose initial- and final-state parts nearly cancel can be off by a larger one. A member with unlike atoms of an element gives the sort that its note names. Unless the quantity names an element, that atom can be of another element from one member to the next, as the one that binds comes first. Outside metals each face has its own zero, its vacuum level, so a change of binding energy between faces includes that of their potentials, and spectra wouldn't show it as it stands. Members can differ in their site and coverage, and their own records have the known errors."], "members": [{"member": "hydroxylated monoclinic HfO₂(-111), with 2.3 terminal OH and 2.3 bridging OH per nm²", "note": "1s of O in C8H10O2Ru, bonded to C, and to Hf of the surface; its sort is unchecked against measurements", "r²SCAN": 537.97, "HSE06": 538.01, "PBEsol": 537.95}, {"member": "hydroxylated α-Al₂O₃(0001), with 15.3 bridging OH per nm²", "note": "1s of O in C8H10O2Ru, bonded to C; its sort is unchecked against measurements", "r²SCAN": 537.7, "HSE06": 537.79, "PBEsol": 537.68}, {"member": "β-Si₃N₄(0001) with 6.0 NH₂ and 6.0 NH per nm²", "note": "1s of O in C8H10O2Ru, bonded to C; its sort is unchecked against measurements", "r²SCAN": 536.57, "HSE06": 536.62, "PBEsol": 536.57}], "agreement": {"margin": 0.1, "all methods": {"on_each_member's_sign": {"agree": 3, "disagree": 0}, "on_each_pair's_order": {"agree": 3, "disagree": 0}}, "HSE06 against r²SCAN": {"on_each_member's_sign": {"agree": 3, "disagree": 0}, "on_each_pair's_order": {"agree": 3, "disagree": 0}, "mean_difference": 0.06, "mean_absolute_difference_as_percent_of_the_mean_size": 0.0, "mean_absolute_difference_in_changes_between_members_as_percent_of_their_mean_size": 3.6}, "PBEsol against r²SCAN": {"on_each_member's_sign": {"agree": 3, "disagree": 0}, "on_each_pair's_order": {"agree": 3, "disagree": 0}, "mean_difference": -0.0133, "mean_absolute_difference_as_percent_of_the_mean_size": 0.0, "mean_absolute_difference_in_changes_between_members_as_percent_of_their_mean_size": 1.4}}}, {"quantity": "C 1s binding energy from the clean face's vacuum level, in eV", "methods_and_checks": ["Plane-wave PAW DFT in VASP 6.6.1, as the difference of total energies with and without a core hole, corrected on a surface for the hole's periodic images. Each functional takes the same structure, which r²SCAN+rVV10 in our DFT code relaxed, mostly from a learned potential's proposal. Each element's binding energies are tied to one measured line, so the functionals' agreement on their size shows little, and it's their changes between members that test them. The runs have a frozen core, and on our test molecules r²SCAN's 2p shifts of Al, Si, P and S were on average 6 to 7% larger than all-electron PySCF's, by up to 0.6 eV, and some metals' were off by as large a share or more. A small shift whose initial- and final-state parts nearly cancel can be off by a larger one. A member with unlike atoms of an element gives the sort that its note names. Unless the quantity names an element, that atom can be of another element from one member to the next, as the one that binds comes first. Outside metals each face has its own zero, its vacuum level, so a change of binding energy between faces includes that of their potentials, and spectra wouldn't show it as it stands. Members can differ in their site and coverage, and their own records have the known errors."], "members": [{"member": "hydroxylated monoclinic HfO₂(-111), with 2.3 terminal OH and 2.3 bridging OH per nm²", "note": "1s of C in C8H10O2Ru, bonded to O and Ru; its sort is unchecked against measurements", "r²SCAN": 291.88, "HSE06": 292.38, "PBEsol": 291.81}, {"member": "hydroxylated α-Al₂O₃(0001), with 15.3 bridging OH per nm²", "note": "1s of C in C8H10O2Ru, bonded to O and Ru; its sort is unchecked against measurements", "r²SCAN": 291.46, "HSE06": 291.93, "PBEsol": 291.43}, {"member": "β-Si₃N₄(0001) with 6.0 NH₂ and 6.0 NH per nm²", "note": "1s of C in C8H10O2Ru, bonded to O and Ru; its sort is unchecked against measurements", "r²SCAN": 290.45, "HSE06": 290.88, "PBEsol": 290.45}], "agreement": {"margin": 0.1, "all methods": {"on_each_member's_sign": {"agree": 3, "disagree": 0}, "on_each_pair's_order": {"agree": 3, "disagree": 0}}, "HSE06 against r²SCAN": {"on_each_member's_sign": {"agree": 3, "disagree": 0}, "on_each_pair's_order": {"agree": 3, "disagree": 0}, "mean_difference": 0.467, "mean_absolute_difference_as_percent_of_the_mean_size": 0.2, "mean_absolute_difference_in_changes_between_members_as_percent_of_their_mean_size": 4.9}, "PBEsol against r²SCAN": {"on_each_member's_sign": {"agree": 3, "disagree": 0}, "on_each_pair's_order": {"agree": 3, "disagree": 0}, "mean_difference": -0.0333, "mean_absolute_difference_as_percent_of_the_mean_size": 0.0, "mean_absolute_difference_in_changes_between_members_as_percent_of_their_mean_size": 4.9}}}, {"quantity": "shift from the substrate's own line, of a surface atom that the species has changed, in eV", "methods_and_checks": ["Plane-wave PAW DFT in VASP 6.6.1, as the difference of total energies with and without a core hole, corrected on a surface for the hole's periodic images. Each functional takes the same structure, which r²SCAN+rVV10 in our DFT code relaxed, mostly from a learned potential's proposal. Each element's binding energies are tied to one measured line, so the functionals' agreement on their size shows little, and it's their changes between members that test them. The runs have a frozen core, and on our test molecules r²SCAN's 2p shifts of Al, Si, P and S were on average 6 to 7% larger than all-electron PySCF's, by up to 0.6 eV, and some metals' were off by as large a share or more. A small shift whose initial- and final-state parts nearly cancel can be off by a larger one. A member with unlike atoms of an element gives the sort that its note names. Unless the quantity names an element, that atom can be of another element from one member to the next, as the one that binds comes first. Outside metals each face has its own zero, its vacuum level, so a change of binding energy between faces includes that of their potentials, and spectra wouldn't show it as it stands. Members can differ in their site and coverage, and their own records have the known errors."], "members": [{"member": "hydroxylated monoclinic HfO₂(-111), with 2.3 terminal OH and 2.3 bridging OH per nm²", "note": "1s of surface O bonded to H and Hf, and to Ru of the species; its sort is unchecked against measurements", "r²SCAN": 1.13, "HSE06": 1.1, "PBEsol": 1.04}, {"member": "hydroxylated α-Al₂O₃(0001), with 15.3 bridging OH per nm²", "note": "1s of surface O bonded to H and 2 Al, and to Ru of the species; its sort is unchecked against measurements", "r²SCAN": 1.46, "HSE06": 1.47, "PBEsol": 1.4}, {"member": "β-Si₃N₄(0001) with 6.0 NH₂ and 6.0 NH per nm²", "note": "1s of surface N bonded to 2 H and Si, and to Ru of the species; its sort is unchecked against measurements", "r²SCAN": 2.13, "HSE06": 2.12, "PBEsol": 2.02}], "agreement": {"margin": 0.1, "all methods": {"on_each_member's_sign": {"agree": 3, "disagree": 0}, "on_each_pair's_order": {"agree": 3, "disagree": 0}}, "HSE06 against r²SCAN": {"on_each_member's_sign": {"agree": 3, "disagree": 0}, "on_each_pair's_order": {"agree": 3, "disagree": 0}, "mean_difference": -0.01, "mean_absolute_difference_as_percent_of_the_mean_size": 1.1, "mean_absolute_difference_in_changes_between_members_as_percent_of_their_mean_size": 4.0}, "PBEsol against r²SCAN": {"on_each_member's_sign": {"agree": 3, "disagree": 0}, "on_each_pair's_order": {"agree": 3, "disagree": 0}, "mean_difference": -0.0867, "mean_absolute_difference_as_percent_of_the_mean_size": 5.5, "mean_absolute_difference_in_changes_between_members_as_percent_of_their_mean_size": 5.0}}}]}